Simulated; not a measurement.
{"formula": "Cs2Na2P2S6", "space_group": "C2/m", "property": "refractive index and optical absorption", "method": {"name": "r²SCAN+rVV10 by independent particles, moved to HSE06's gap, without excitons, local fields, phonons or spin–orbit coupling", "program": "dft", "known_error": "In our tests on 54 crystals with direct gaps over 1.2 eV, it missed the refractive index measured below the gap by 3% on average, while Abbe numbers were about a quarter too high, and absorption near the edge was often only half the measured."}, "notes": ["Local fields, which are strong in a molecule or a molecular ion, would lower the index most along its bonds, and can halve the birefringence.", "The onsets share the error of HSE06's gap. In our tests on 150 semiconductors to which it gave 1 to 4 eV, HSE06 missed the measured gap by 0.3 eV on average, and was up to about 1 eV too narrow in ionic ones.", "Coordinates of k are in the reciprocal axes of the conventional cell.", "The remaining notes are on the crystal's structure and ground state.", "The gap in r²SCAN+rVV10 is typically 20 to 30% too narrow, by our tests."], "structure": {"cell": {"a": 12.521, "b": 7.409, "c": 7.813, "beta": 98.24}, "sites": [["Cs", "4i", 0.16, 0, 0.3733], ["Na", "4g", 0, 0.2911, 0], ["P", "4i", 0.4815, 0, 0.353], ["S", "4i", 0.3747, 0, 0.7411], ["S", "8j", 0.1024, 0.2704, 0.7145]], "relaxed_in": "r²SCAN+rVV10", "starting_structure": "a calculated one from the Alexandria database"}, "values": {"refractive_index_at_long_wavelengths": 1.93, "electronic_permittivity": 3.72, "refractive_index_at_589_nm": 1.99, "refractive_index_at_589_nm_by_polarisation": {"nearly perpendicular to the ab plane": 1.93, "at 10° from a": 2.0, "along b": 2.04}, "birefringence_at_long_wavelengths": 0.101, "birefringence_at_589_nm": 0.108, "abbe_number": 21, "onset_of_direct_absorption_at_1_per_μm_eV": 4.09, "onset_above_band_gap_eV": 0.65, "onset_of_direct_absorption_at_10_per_μm_eV": 4.51, "direct_absorption_at_589_nm_per_μm": 0, "efficiency_of_an_ideal_solar_cell_0.5_μm_thick_by_direct_absorption_percent": 0.1}, "ground_state": {"method": "r²SCAN+rVV10", "program": "dft", "energy_above_hull_meV_per_atom": 64, "magnetic_order": "none"}, "notes_on_the_results": {"notes": ["Every transition is moved up by 0.76 eV, which makes the least direct gap 3.48 eV, as in HSE06. The band gap in HSE06 is 3.44 eV, and without phonons nothing is absorbed between the two.", "The transition across r²SCAN+rVV10's least direct gap, at the zone-boundary point k = (0, 0, 0.5), is weak: its Kane energy 2|p|²/m is 0.04 eV, as a mean over polarisations. The first transition at that point whose mean Kane energy is 1 eV or more lies 0.72 eV higher.", "Direct absorption that is under 1 per μm, but can still matter in a thick piece, begins at the least direct gap of 3.48 eV.", "Some polarisation reaches 1 per μm at 3.98 eV, and at 4.29 eV all of them do, a spread of 0.31 eV. The first polarisation lies along b and the last at 9° from a, 90° apart.", "Up to 10 eV, the mean ε₂, smoothed by 0.1 eV, has peaks of 4.2 at 5.9 eV, 5.5 at 8.2 eV and 5.8 at 9.3 eV."]}, "run_times": {"this_property": ["HSE06 single point with band energies (12 atoms, 30 k-points, bands at 5 k-points): 22 s on 16 vCPUs (Intel Xeon).", "r²SCAN+rVV10 single point with independent-particle optics (12 atoms, 48 k-points, 105 bands, k·p interpolation between the k-points): 98 s on 4 vCPUs (Intel Xeon).", "r²SCAN+rVV10 single point with independent-particle optics (12 atoms, 48 k-points, 1 k-point for the optics, 27 empty bands): 49 s on 4 vCPUs (Intel Xeon).", "Together these used 16 vCPU-minutes."]}}